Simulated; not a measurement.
{"formula": "PbUTaS6", "space_group": "P-31c", "property": "band gap", "method": {"name": "HSE06, without phonons or spin–orbit coupling", "program": "dft", "known_error": "We have no test on such magnets, and in our tests on four magnetic dioxides of actinides HSE06 missed the measured gap by 0.3 eV on average."}, "notes": ["Whether the gap is direct is judged in the zone of the magnetic cell, which is twice as large as the crystal's primitive cell and folds its bands.", "Spin–orbit coupling, which is left out, may narrow or close this gap.", "In our tests on 186 insulators with lead, it took 0.3 eV off the gap in the median, and up to 1.4.", "HSE06 with spin–orbit coupling isn't set up here for magnets.", "The remaining notes are on the crystal's structure and ground state.", "A partly filled 5f shell has several states in r²SCAN, and a calculation can end in one that is up to 0.1 eV per atom above the lowest, with another gap and another ranking of the magnetic orders.", "The ground state's moments on uranium are the spins alone, without the orbital moments that spin–orbit coupling brings. The real moments on uranium, and their order, may be quite different, or they may vanish.", "r²SCAN puts the filled 5f levels of uranium too high and the empty ones too low, so the real gap may be much wider than r²SCAN's.", "The ground state's band edges weren't searched for again with spin–orbit coupling, so its gap with that may be too wide. The ground state's two gaps alone don't show whether spin–orbit coupling has inverted the bands.", "r²SCAN+rVV10 can choose the wrong magnetic order, or give one to a crystal that really has none."], "values": {"band_gap_eV": 0.96, "gap_type": "indirect", "least_direct_gap_eV": 1.0, "band_gap_with_spin_orbit_eV": null}, "structure": {"cell": {"a": 6.563, "c": 12.145}, "sites": [["Pb", "2b", 0, 0, 0], ["U", "2c", "1/3", "2/3", 0.25], ["Ta", "2d", "2/3", "1/3", 0.25], ["S", "12i", 0.0187, 0.3809, 0.6317]], "relaxed_in": "r²SCAN+rVV10", "starting_structure": "a calculated one from the Alexandria database"}, "ground_state": {"method": "r²SCAN+rVV10", "program": "dft", "energy_above_hull_meV_per_atom": 51, "band_gap_eV": 0.46, "band_gap_with_spin_orbit_eV": 0.34, "magnetic_order": "antiferromagnetic"}, "run_times": {"this_property": ["HSE06 single point with band energies, 2 runs (36 atoms, 8 k-points, bands at 5 k-points, spin-polarised): 19 to 22 min each on 32 vCPUs (Intel Xeon).", "PBEsol+U single point, 2 runs (36 atoms, 4 k-points, spin-polarised): 49 s to 2.9 min each on 4 vCPUs (Intel Xeon).", "PBEsol+U search for the lowest filling of the orbitals (36 atoms, 4 k-points, spin-polarised, light settings): 2.9 min on 4 vCPUs (Intel Xeon).", "Together these used 22 vCPU-hours."]}}